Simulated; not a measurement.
{"formula": "CrNiIr6", "space_group": "P4/mmm", "property": "plasma frequency and Fermi velocity", "method": {"name": "r²SCAN", "program": "The DFT code and BoltzTraP2 26.3.1", "known_error": "In our tests on 28 metals, its plasma frequencies missed the measured ones by 13% in the median and were mostly too high, most of all in the magnets Fe and FeSn, at 1.7 and 2.6 times the measured."}, "notes": ["BoltzTraP2 interpolated the bands from 2964 irreducible k-points. The sums over the Fermi surface are at 300 K, without spin–orbit coupling. The plasma frequency is Drude's, unscreened. All electrons are taken to have one mean free path λ, which isn't calculated. Correlations that make electrons heavier are left out.", "These are the figures of the magnetic order that is given, and can change much with that order.", "The remaining notes are on the crystal's structure and ground state.", "r²SCAN puts the magnetic metals Cr, Fe and Co too low in energy beside many of their compounds, so one that has been made can seem unstable, most of all where that element is among its competing phases.", "r²SCAN can give a metal moments that are too large, or that the real one lacks, and can choose the wrong order."], "structure": {"cell": {"a": 5.368, "c": 3.787}, "sites": [["Cr", "1a", 0, 0, 0], ["Ni", "1c", 0.5, 0.5, 0], ["Ir", "2f", 0, 0.5, 0], ["Ir", "4k", 0.2506, 0.2506, 0.5]], "relaxed_in": "r²SCAN", "starting_structure": "a calculated one from the Alexandria database"}, "values": {"plasma_frequency_eV": 6.45, "rms_fermi_velocity_1e5_m_per_s": 5.2, "resistivity_times_mean_free_path_1e-16_ohm_m2": 6.68, "lowest_plasma_frequency_eV": 6.13, "highest_plasma_frequency_eV": 6.61, "resistivity_times_mean_free_path_along_best_axis_1e-16_ohm_m2": 6.48, "resistivity_times_mean_free_path_along_worst_axis_1e-16_ohm_m2": 7.14, "spin_polarisation_of_current_percent": -29}, "ground_state": {"method": "r²SCAN", "program": "dft", "energy_above_hull_meV_per_atom": 40, "magnetic_order": "ferrimagnetic"}, "notes_on_the_results": {"notes": ["The plasma frequency is 6.61 eV in the ab plane and 6.13 along c, with a root mean square of 6.45.", "The resistivity times λ is 6.48 × 10⁻¹⁶ Ω m² in the ab plane and 7.14 along c, with a harmonic mean of 6.68.", "The mean plasma frequency is 3.85 eV for the majority spin and 5.18 eV for the minority spin, which add in squares. In these sums the two spins have 0.31 and 0.50 states per eV and atom, with root-mean-square velocities of 5.02 and 5.31 × 10⁵ m/s. With one relaxation time, the current's spin polarisation is 29%, in favour of the minority spin."]}, "run_times": {"this_property": ["r²SCAN single point with band energies, 15 runs (8 atoms, 784 k-points, spin-polarised): from 16 s (bands at 80 k-points) to 30 s (bands at 320 k-points) on 16 vCPUs (AMD EPYC), summing to 5.8 min.", "BoltzTraP2, band interpolation and Boltzmann transport, 5 runs (8 atoms, 21 bands): from 13 s (80 irreducible k-points) to 97 s (2,964 irreducible k-points) on 4 vCPUs (AMD EPYC), summing to 3.0 min.", "Together these used 1.7 vCPU-hours."]}}